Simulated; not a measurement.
{"formula": "DyCu4Ag", "space_group": "F-43m", "property": "orbital make-up of the electronic states", "method": {"name": "r²SCAN, with Löwdin's projections of the states", "program": "our DFT code", "known_error": "In our tests on 61 crystals, our DFT code and VASP agreed within 0.05 eV on a centre and 1 point on a share nine times in ten, but another choice of orbitals often changes a share by 10 to 60% of itself, and typically moves a centre by 0.1 eV, or by 0.3 for an early metal's d and 0.7 for a metal's p."}, "notes": ["Our DFT code projects the states on free atoms' orbitals, made orthogonal by Löwdin's method, and our own script averages over energy, so counts and shares are approximate.", "A shell's centre is the mean energy of the middle 80% of its filled states, over all its element's atoms, and its marks are the means around their 10% and 90% points. Its count includes its share of the bonds, so a formally empty shell has one too.", "Energies are from the Fermi level, and states are counted down to −12 eV, or −17 for Dy 5d. A shell may have gaps between its marks, so its centre is a mean and needn't be a level. Weight in a distant band can pull a mark far out, and the centre too.", "Densities of states are of both spins, and are converged to about 5%, except beside narrow peaks and in dips. Those at the Fermi level are averaged over about 0.1 eV, so beside a steep edge they take in its tail.", "The d shell of Dy is wide enough to take in part of the neighbours' states, so its weight in the filled states and at the Fermi level can be too high.", "The remaining notes are on the crystal's structure and ground state.", "Dy is calculated as trivalent, with its 4f electrons held in the core, so their moment and levels are left out. Its PAW file is pslibrary's, regenerated with an added f projector that was set by agreement with VASP."], "caution": "Some of these results are doubtful; see the notes after them.", "structure": {"cell": {"a": 7.068}, "sites": [["Dy", "4a", 0, 0, 0], ["Cu", "16e", 0.6239, 0.6239, 0.6239], ["Ag", "4c", 0.25, 0.25, 0.25]], "relaxed_in": "r²SCAN", "starting_structure": "a calculated one from the Materials Project"}, "values": {"filled_shells": {"Dy 5d": {"electrons_per_atom": 2.6, "centre_eV": -2.72, "lower_mark_eV": -5.8, "upper_mark_eV": -0.2}, "Cu 3d": {"electrons_per_atom": 9.7, "centre_eV": -3.12, "lower_mark_eV": -4.3, "upper_mark_eV": -2.1}, "Ag 4d": {"electrons_per_atom": 9.8, "centre_eV": -5.12, "lower_mark_eV": -5.8, "upper_mark_eV": -3.4}}, "states_at_the_fermi_level_per_eV_per_atom": 0.55, "mean_states_per_eV_per_atom_in_ranges_from_the_fermi_level": {"−1.5 to 0 eV": 0.33, "−0.3 to 0 eV": 0.6, "0 to 0.3 eV": 0.39, "0 to 1.5 eV": 0.24}, "shares_at_the_fermi_level_percent": {"Dy 5d": 33, "Cu 3d": 22, "Ag 4d": 1, "the rest": 45}, "states_at_the_fermi_level_per_eV_per_atom_of_its_element": {"Dy 5d": 1.08, "Cu 3d": 0.18, "Ag 4d": 0.026}}, "ground_state": {"method": "r²SCAN", "program": "our DFT code", "energy_above_hull_meV_per_atom": 0, "magnetic_order_without_4f_moments": "none"}, "notes_on_the_results": {"notes": ["Within 1.5 eV of the Fermi level the density of states, per eV and atom and averaged over about 0.1 eV, is highest (0.63) at −0.20 eV. It stays above half of that from −0.53 to +0.68 eV. Within 1.5 eV of the Fermi level it is lowest (0.033) at +1.25 eV.", "The rest of the states lies in shells that aren't named, such as most elements' outer s, or in no orbital, as between the atoms. At the Fermi level it is so large that the named shells are a poor description. Most metals' empty p shells aren't projected on, so their neighbours' counts and shares take in part of that weight."]}, "run_times": {"this_property": ["Our DFT code, r²SCAN single point with density of states (6 atoms, 9×9×9 k-mesh, 16×16×16 k-mesh for the density of states): 36 s on 4 vCPUs (AMD EPYC)."]}}